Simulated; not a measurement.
{"subject": "Segregation of S in place of Si to the coincidence interface of Si-terminated CoSi2(111) with two sheets of graphene", "series": ["Guests in place of Si at the coincidence interface of Si-terminated CoSi2(111) with two sheets of graphene, in which the guest changes", "S in place of Si at the interfaces of CoSi2 (fluorite), in which the other material or the faces that meet changes"], "method": "Plane-wave PAW r²SCAN+rVV10, at a cutoff of 510 eV, with no spin–orbit coupling, zero-point energy or entropy. The periodic cell has 192 sites and one guest for every 1.10 nm² of the interface, 11.3 Å from its images. Its size is fixed, and its second interface, whose atoms are held, is 13.9 Å away across the CoSi2. The learned potential PET-MAD proposed forms at the interface from 39 starts. r²SCAN+rVV10 relaxed 5 of those forms, mostly the likeliest to be lowest. The perfect crystal, in a cell of 96 sites, was searched likewise. Throughout, the perfect crystal included, the guest replaces one Si atom. It may prefer another sort of site, which isn't compared here. A guest beside a vacancy wasn't tried, and a large one may lie lower there. Nor was it tried on the sites of the C or inside that, where it may lie lower. Relaxations ran to 0.015 eV/Å, looser than the program's default, on 4 k-points with a Gaussian smearing of 0.25 eV. Each energy is a single point on 27 k-points, at a smearing of 0.15 eV, with a search for lower electronic states, extrapolated to no smearing. In those the program solves a few k-points and interpolates to the rest, which isn't its default, and the search's trials take a coarser mesh. The other cells' meshes are about as dense. The other methods are such single points on r²SCAN+rVV10's lowest structures, scaled to their own volume of CoSi2: rev-vdW-DF2 (390 eV, lengths × 1.0081) and RPBE+D4 (390 eV, lengths × 0.994). Neighbours are an element's atoms up to 1.25 times as far as its nearest. A segregation energy is a form's energy less that of the guest's lowest form in the perfect crystal, so a negative one means that the interface binds it. Whether the guest would dissolve or precipitate isn't tested.", "known_errors": "In our tests on 6 cases at interfaces, twice the area moved the lowest segregation energy by 0.04 eV on average (8% of the mean size, and at most 0.11 eV), and the change in the work of separation by 0.07 eV on average (8% of the mean size, and at most 0.18 eV). Harder searches on other potentials found a form over 0.05 eV lower, in the bulk or at the interface, in none of 20 random cases, and on the faces in 4 of 20. None of those tests had a compound wire or SiO2. ", "lab_check": "Too few measurements could be compared to pass or fail our segregation energies at interfaces. Against the only one, a loosely measured enthalpy at Al's interface with Al₂O₃, r²SCAN bound the guest too weakly, by 57% of the measured size.", "clean_interface": {"method": "r²SCAN+rVV10", "surface_cells_of_wire_and_partner": [3, 7], "angle_between_their_shortest_lattice_vectors_deg": 10.9, "wire_strain_percent": 0, "partner_principal_strains_percent": [0.1, 0.1], "wire_thickness_A": 13.9, "partner_thickness_A": 6.7, "wire_atoms_in_a_full_layer": 27, "wire_atoms_added_at_the_interface": 0, "wires_outer_layers": [{"atoms": 27, "spacing_from_the_partners_first_layer_A": 4.1}], "pairs_across_the_interface": {"Co-C": {"shortest_A": 4.15}, "Si-C": {"shortest_A": 3.4}}, "a_layer_of_the_wire": "It has 3 planes, over which its values are means. The outermost plane is 3.41 Å from the partner's first layer.", "work_of_separation_J_m2": 0.4, "work_of_parting_one_layer_within_the_wire_J_m2": 3.67, "found_by": "learned potentials' searches over translations and the number of the wire's formula units, with the lowest forms relaxed in r²SCAN+rVV10. The orientation and termination were chosen, and the interface was kept sharp."}, "in_the_perfect_crystal": [{"form": "in place of Si", "r²SCAN+rVV10": {"site_without_the_guest": {"neighbours": "4 Co at a mean 2.30 Å and 6 Si at a mean 2.65 Å", "Voronoi_volume_A3": 13.4}, "guest_to_neighbours_A": {"Co": [2.19, 2.19, 2.19, 2.2], "Si": [2.74, 2.74, 2.74, 2.75, 2.75, 2.75]}, "guest_Voronoi_volume_A3": 13.4, "largest_move_of_the_host_A": 0.11, "guest_Bader_charge_e": -0.65}}], "at_the_interface": [{"form": "in place of Si, 1.7 Å from the plane", "such_places_per_nm2": 2.73, "r²SCAN+rVV10": {"site_without_the_guest": {"neighbours": "3 Co at a mean 2.26 Å and 3 Si at a mean 2.59 Å", "Voronoi_volume_A3": 19.1}, "guest_to_neighbours_A": {"Co": [2.2, 2.2, 2.2], "Si": [2.74, 2.74, 2.74]}, "guest_Voronoi_volume_A3": 18.9, "largest_move_of_the_host_A": 0.12, "guest_Bader_charge_e": -0.6, "segregation_energy_eV": -1.93}}, {"form": "in place of Si, 1.7 Å from the plane", "such_places_per_nm2": 2.73, "r²SCAN+rVV10": {"site_without_the_guest": {"neighbours": "3 Co at a mean 2.27 Å and 3 Si at a mean 2.59 Å", "Voronoi_volume_A3": 19.3}, "guest_to_neighbours_A": {"Co": [2.2, 2.2, 2.2], "Si": [2.75, 2.75, 2.75]}, "guest_Voronoi_volume_A3": 19.2, "largest_move_of_the_host_A": 0.12, "guest_Bader_charge_e": -0.6, "segregation_energy_eV": -1.92}}, {"form": "in place of Si, 1.7 Å from the plane (the roomiest site)", "such_places_per_nm2": 2.73, "r²SCAN+rVV10": {"site_without_the_guest": {"neighbours": "3 Co at a mean 2.26 Å and 3 Si at a mean 2.59 Å", "Voronoi_volume_A3": 19.4}, "guest_to_neighbours_A": {"Co": [2.2, 2.2, 2.2], "Si": [2.74, 2.75, 2.75]}, "guest_Voronoi_volume_A3": 19.3, "largest_move_of_the_host_A": 0.12, "guest_Bader_charge_e": -0.6, "segregation_energy_eV": -1.92}}, {"form": "in place of Si, 3.1 Å from the plane (the tightest site)", "such_places_per_nm2": 8.2, "r²SCAN+rVV10": {"site_without_the_guest": {"neighbours": "4 Co at a mean 2.30 Å and 6 Si at a mean 2.62 Å", "Voronoi_volume_A3": 13.1}, "guest_to_neighbours_A": {"Co": [2.18, 2.21, 2.21, 2.21], "Si": [2.71, 2.72, 2.72, 2.73, 2.73, 2.74]}, "guest_Voronoi_volume_A3": 13.3, "largest_move_of_the_host_A": 0.14, "guest_Bader_charge_e": -0.65, "segregation_energy_eV": -0.16}}, {"form": "in place of Si, 4.6 Å from the plane", "such_places_per_nm2": 8.2, "r²SCAN+rVV10": {"site_without_the_guest": {"neighbours": "4 Co at a mean 2.29 Å and 6 Si at a mean 2.65 Å", "Voronoi_volume_A3": 13.4}, "guest_to_neighbours_A": {"Co": [2.16, 2.19, 2.19, 2.19], "Si": [2.68, 2.69, 2.69, 2.8, 2.8, 2.8]}, "guest_Voronoi_volume_A3": 13.2, "largest_move_of_the_host_A": 0.24, "guest_Bader_charge_e": -0.65, "segregation_energy_eV": -0.04}}], "lowest_form": {"segregation_energy_eV": {"r²SCAN+rVV10": -1.93, "rev-vdW-DF2": -1.71, "RPBE+D4": -1.97}, "agreement": "The methods agree on the sign. In r²SCAN+rVV10, rev-vdW-DF2 and RPBE+D4 the interface binds the guest. They span 0.26 eV, or 13% of the largest."}, "cohesion": {"method": "The cell is parted between its two materials by 13 Å of vacuum, with a dipole correction, and relaxed. The change in the work of separation is the guest's energy on the faces less that in its lowest form at the interface (Rice and Wang's measure), so a positive one strengthens it and a negative one embrittles it. This is ideal brittle parting, with no plasticity, and it matters only as far as the guest gathers there. r²SCAN+rVV10 relaxed 1 of the potential's forms on the faces. The two materials stay joined at the cell's second interface.", "lab_check": "This sort missed its lab check, of the sign of a guest's effect on adhesion. With the guest in the lowest form that counted on either face, r²SCAN (in some cases r²SCAN+rVV10) had the right sign in 12 of 13 cases where it lowers a measured adhesion, and in 6 of 11 where it raises one (3 of 11 before we found values on oxides' faces unsound, and stopped counting them). With the guest kept on the wire's face those were 9 of 13 and 9 of 11. Most of the measurements are loose, and a bare face can be far more reactive than a real one.", "with_the_guest_on_the_face_of_the_wire": {"form": "in place of Si, 0.1 Å beyond the outermost plane of the face of CoSi2", "r²SCAN+rVV10": {"site_without_the_guest": {"neighbours": "3 Co at a mean 2.27 Å and 3 Si at a mean 2.60 Å"}, "guest_to_neighbours_A": {"Co": [2.21, 2.21, 2.21], "Si": [2.75, 2.76, 2.76]}, "largest_move_of_the_host_A": 0.12, "guest_Bader_charge_e": -0.58, "change_in_work_function_eV": -0.04, "segregation_energy_eV": -1.93}, "change_in_work_of_separation_eV_per_guest": {"r²SCAN+rVV10": 0.0, "rev-vdW-DF2": 0.0, "RPBE+D4": 0.0}, "at_this_coverage": {"r²SCAN+rVV10": {"J_m2": 0.0, "percent_of_the_clean_work": 0.0}}, "agreement": "In r²SCAN+rVV10, rev-vdW-DF2 and RPBE+D4 the value is within 0.05 eV of zero."}, "with_the_guest_on_the_face_of_the_other_material": "No form there counted, so there's no value, though that parting may be the easier one."}, "structure": {"about": "The lowest form at the interface, relaxed in r²SCAN+rVV10, in Å, from the guest outwards. The interface is normal to z.", "cell": [[5.63, 9.751, 0.0], [-11.259, 0.0, 0.0], [0.0, 0.0, 20.642]], "atoms": "S 0.00 0.00 0.00; Co -1.79 1.03 -0.78; Co 1.79 1.03 -0.78; Co 0.00 -2.06 -0.77; Si -1.92 -1.11 -1.61; Si 1.92 -1.11 -1.61; Si 0.00 2.22 -1.61; C 0.27 1.38 3.25; C -1.07 0.92 3.25; C 1.34 0.45 3.25; C -1.34 -0.48 3.25; C 1.07 -0.94 3.25; C -0.27 -1.40 3.25; Si 0.00 -2.16 -3.08; Si -1.87 1.08 -3.08; Si 1.87 1.08 -3.08; Si -1.87 -3.27 -0.17; Si 3.76 0.01 -0.18; Si -1.89 3.25 -0.17; Si -3.76 0.01 -0.17; Si 1.89 3.25 -0.17; Si 1.87 -3.27 -0.17; C 0.53 2.77 3.25; C -2.15 1.85 3.25; C 2.68 0.92 3.25; C -2.68 -0.94 3.25; C 2.14 -1.87 3.25; C -0.54 -2.80 3.25; Co 0.00 4.33 -0.80; Co -3.75 -2.16 -0.81; Co 3.75 -2.16 -0.81; Co -1.87 -1.08 -3.87; Co 1.87 -1.08 -3.87; Co 0.00 2.16 -3.87; Si -3.71 2.14 -1.55; Si 0.00 -4.29 -1.55; Si 3.71 2.15 -1.55; Si 0.00 0.00 -4.63; C 1.87 3.24 3.24; C 2.95 2.31 3.25; C -0.54 3.70 3.25; C -3.49 1.38 3.24; C -1.88 3.24 3.25; C -3.76 -0.01 3.24; C 3.75 -0.01 3.25; C 1.87 -3.26 3.24; C 3.48 -1.40 3.25; C 0.53 -3.73 3.24; C -2.95 -2.33 3.25; C -1.88 -3.26 3.25; Si -3.76 -2.17 -3.10; Si 3.76 -2.17 -3.10; Si 0.00 4.34 -3.10; Co 5.63 1.09 -0.82; Co 3.76 4.33 -0.82; Co 0.00 -4.32 -3.86; Co -3.74 2.16 -3.86; Co 3.74 2.16 -3.86; Si -1.88 -3.25 -4.60; Si -3.75 0.00 -4.60; Si 1.88 -3.25 -4.60; Si -5.63 -1.08 -1.56; Si 3.75 0.00 -4.60; Si -1.87 3.25 -4.60; Si 1.88 3.25 -4.60; Si -3.75 -4.33 -1.56; C 2.14 4.63 3.25; C 4.29 2.77 3.25; C -2.95 4.17 3.25; C 5.09 0.45 3.25; C -5.10 -0.48 3.25; C 2.95 -4.19 3.25; C -4.29 -2.80 3.25; C -2.15 -4.66 3.25; Si -5.63 -3.25 -0.15; Si 5.63 3.25 -0.19; Si 5.63 1.09 -3.10; Si 3.76 4.33 -3.09; Si -1.86 -1.07 -6.17; C 5.36 1.85 3.25; Si 1.88 -1.07 -6.17; Si 0.01 2.17 -6.17; C -5.36 -1.87 3.25; C 0.01 0.01 6.62; C -1.33 -0.45 6.61; C 1.08 -0.92 6.61; C 0.28 1.41 6.61; Co -3.75 -4.33 -3.87; Co -5.63 -1.08 -3.87; Co 0.01 0.01 -6.92; C 4.55 4.17 3.25; C -4.56 -4.19 3.25; C -1.60 -1.85 6.61; C -2.40 0.48 6.61; C 0.82 -2.31 6.61; C -0.79 2.33 6.61; C 2.43 -0.45 6.61; C 1.62 1.87 6.61; C -0.52 -2.77 6.61; C -2.13 1.87 6.61; C 2.69 0.94 6.61; Si 0.01 -4.32 -6.16; Si -3.74 2.18 -6.16; Si 3.76 2.18 -6.16; C -2.94 -2.31 6.61; C -3.74 0.01 6.61; C 1.89 -3.24 6.61; C 3.50 -1.38 6.61; C -0.52 3.73 6.61; C 1.89 3.26 6.61; C 6.70 2.31 3.25; C -6.70 -2.33 3.25; Co -1.86 -3.24 -6.90; Co -3.74 0.01 -6.90; C -0.79 -4.17 6.61; C -4.01 -1.38 6.61; Co 1.89 -3.24 -6.90; C -3.20 2.80 6.61; Co -1.87 3.26 -6.90; C 3.23 -2.77 6.61; Co 3.76 0.01 -6.91; Co 1.89 3.26 -6.90; C 4.03 1.40 6.61; C 0.82 4.19 6.61; Si 5.63 3.25 -4.59; Si -5.63 -3.25 -4.62; Si 0.01 -2.16 -7.68; Si -1.87 1.09 -7.68; Si 1.89 1.09 -7.68; C 5.90 4.63 3.25; C -5.90 -4.66 3.25; C -3.20 -3.70 6.61; C -4.81 0.94 6.61; C 1.62 -4.63 6.61; C -1.60 4.66 6.61; C 4.84 -0.92 6.61; C 3.23 3.73 6.61; C -2.13 -4.63 6.61; C -2.94 4.19 6.61; C 5.11 0.48 6.61; C 4.30 2.80 6.61; Si -3.74 -4.32 -6.17; Si -5.62 -1.07 -6.17; C 6.97 3.70 3.25; C -6.97 -3.73 3.25; Co 7.50 4.33 -0.82; C -5.35 -1.85 6.61; Si -7.50 -4.33 -1.56; Si -3.74 -2.16 -7.68; Si 3.76 -2.16 -7.68; Si 0.01 4.34 -7.68; C -4.54 -4.17 6.61; Si 7.50 4.33 -3.09; Si 0.01 0.01 -9.21; C -5.62 -3.24 6.62; C 5.64 3.26 6.62; Co -5.62 -3.24 -6.91; Co -7.50 -4.33 -3.87; Co 5.64 3.26 -6.90; Si 5.64 1.09 -7.68; Si 3.76 4.34 -7.68; C 6.71 2.33 6.61; Si -1.86 -3.24 -9.20; Si -3.74 0.01 -9.20; Si 1.89 -3.24 -9.20; Si -1.86 3.26 -9.20; Si 3.77 0.01 -9.20; Si 1.89 3.26 -9.20; C 5.91 4.66 6.61; Co 0.01 -2.16 -9.97; Co -1.87 1.10 -9.97; Co 1.89 1.10 -9.97; Si -1.86 -1.07 10.02; Si 1.89 -1.07 10.02; Si 0.01 2.18 10.02; C -6.96 -3.70 6.61; Si -7.49 -4.32 -6.17; Co -3.74 -2.15 -9.97; Co 3.76 -2.15 -9.97; Co 0.01 4.34 -9.97; Si 0.01 -4.32 10.02; Si -3.74 2.18 10.02; Si 3.77 2.18 10.02; Si -5.62 -3.24 -9.21; Si 5.64 3.26 -9.21; Co 5.64 1.09 -9.97; Co 3.76 4.35 -9.97; Si -3.74 -4.32 10.02; Si -5.62 -1.07 10.02; Si 7.52 4.34 -7.68; Co 7.52 4.35 -9.97; Si -7.49 -4.32 10.02"}, "run_times": ["r²SCAN+rVV10 stresses of the perfect crystal, for its lattice, in the DFT code (3 atoms): 8 s on 16 vCPUs (AMD EPYC).", "relaxations with the learned potential PET-MAD, which propose the guest's sites, 3 runs (96 to 192 atoms): 81 to 209 s each on 16 vCPUs (AMD EPYC).", "r²SCAN+rVV10 relaxation, 12 runs (96 to 192 atoms): 94 to 3,690 s each on 8 vCPUs (AMD EPYC, AMD EPYC 9755, Intel Xeon).", "r²SCAN+rVV10 single point, with a search for lower electronic states, in the DFT code, 2 runs (96 atoms): 682 to 1,284 s each on 8 vCPUs (Intel Xeon).", "rev-vdW-DF2 stresses of the perfect crystal, for its lattice, in the DFT code (3 atoms): 11 s on 16 vCPUs (AMD EPYC).", "rev-vdW-DF2 single point, with a search for lower electronic states, in the DFT code, 2 runs (96 atoms): 304 to 607 s each on 8 vCPUs (AMD EPYC, Intel Xeon).", "RPBE+D4 stresses of the perfect crystal, for its lattice, in the DFT code (3 atoms): 8 s on 16 vCPUs (AMD EPYC).", "RPBE+D4 single point, with a search for lower electronic states, in the DFT code, 2 runs (96 atoms): 170 to 206 s each on 8 vCPUs (AMD EPYC, Intel Xeon).", "r²SCAN+rVV10 single point, with a search for lower electronic states, in the DFT code, 7 runs (192 atoms): 532 to 1,354 s each on 16 vCPUs (AMD EPYC, Intel Xeon).", "rev-vdW-DF2 single point, with a search for lower electronic states, in the DFT code, 2 runs (192 atoms): 346 to 616 s each on 16 vCPUs (AMD EPYC, Intel Xeon).", "rev-vdW-DF2 single point, with a search for lower electronic states, in the DFT code, 2 runs (192 atoms): 21 to 27 s each on one H200.", "RPBE+D4 single point, with a search for lower electronic states, in the DFT code, 2 runs (192 atoms): 359 to 432 s each on 16 vCPUs (Intel Xeon).", "RPBE+D4 single point, with a search for lower electronic states, in the DFT code, 2 runs (192 atoms): 22 to 26 s each on one H200.", "r²SCAN+rVV10 single point, with a search for lower electronic states, in the DFT code (192 atoms): 79 s on one H200."]}